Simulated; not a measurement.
{"formula": "MnTiN2", "space_group": "Pnma", "property": "plasma frequency and Fermi velocity", "method": {"name": "r²SCAN", "program": "The DFT code and BoltzTraP2 26.3.1", "known_error": "In our tests on 28 metals, its plasma frequencies missed the measured ones by 13% in the median and were mostly too high, most of all in the magnets Fe and FeSn, at 1.7 and 2.6 times the measured."}, "notes": ["BoltzTraP2 interpolated the bands from 510 irreducible k-points. The sums over the Fermi surface are at 300 K, without spin–orbit coupling. The plasma frequency is Drude's, unscreened. All electrons are taken to have one mean free path λ, which isn't calculated. Correlations that make electrons heavier are left out.", "These are the figures of the magnetic order that is given, and can change much with that order.", "The remaining notes are on the crystal's structure and ground state.", "r²SCAN can give a metal moments that are too large, or that the real one lacks, and can choose the wrong order."], "values": {"plasma_frequency_eV": 3.33, "rms_fermi_velocity_1e5_m_per_s": 4.25, "resistivity_times_mean_free_path_1e-16_ohm_m2": 19.6, "lowest_plasma_frequency_eV": 0.63, "highest_plasma_frequency_eV": 5.29, "resistivity_times_mean_free_path_along_best_axis_1e-16_ohm_m2": 8.37, "resistivity_times_mean_free_path_along_worst_axis_1e-16_ohm_m2": 459}, "structure": {"cell": {"a": 6.083, "b": 4.183, "c": 6.972}, "sites": [["Mn", "4c", 0.0829, 0.25, 0.1244], ["Ti", "4c", 0.0853, 0.25, 0.6259], ["N", "4c", 0.4122, 0.25, 0.6343], ["N", "4c", 0.4207, 0.25, 0.1171]], "relaxed_in": "r²SCAN", "starting_structure": "a calculated one from the Alexandria database"}, "ground_state": {"method": "r²SCAN", "program": "dft", "energy_above_hull_meV_per_atom": 1, "magnetic_order": "antiferromagnetic"}, "notes_on_the_results": {"notes": ["The plasma frequency is 5.29 eV along b, 2.22 along c and 0.63 along a, with a root mean square of 3.33. On their own k-mesh, these sums have 0.26 states per eV and atom at the Fermi level.", "The resistivity times λ is 8.37 × 10⁻¹⁶ Ω m² along b, 31.8 along c and 459 along a, with a harmonic mean of 19.6."]}, "run_times": {"this_property": ["r²SCAN single point with band energies, 5 runs (16 atoms, 480 k-points, spin-polarised): from 33 s (bands at 81 k-points) to 85 s (bands at 510 k-points) on 16 vCPUs, summing to 5.0 min.", "BoltzTraP2, band interpolation and Boltzmann transport, 3 runs (16 atoms, 12 bands): from 4 s (81 irreducible k-points) to 7 s (510 irreducible k-points) on 4 vCPUs (AMD EPYC), summing to 17 s.", "Together these used 80 vCPU-minutes."]}}